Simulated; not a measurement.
{"series": "the reactions of one O vacancy (at O99, a vacancy of O) in a stack of amorphous SiO₂ on amorphous InGaZnO₄, by the reagent", "what_changes": "the reagent", "about": "These values are gathered from the members' own records, and the series may have further members that aren't given here. A pair of members is compared in the methods that have both. The methods disagree on it if two put it in opposite orders, each by more than any stated margin, and it's otherwise too close to tell if one is within that margin. Signs are counted likewise. A percentage is null where the mean size is within the margin. Agreement between methods doesn't show that they're right.", "quantities": [{"quantity": "the barrier from the start, in eV", "methods_and_checks": ["Plane-wave PAW DFT, with waves that fade out about a cutoff of 510 eV and end at 561, the one k-point (¼, ¼, ¼) and 0.01 eV of Gaussian smearing. A learned potential proposed each route, and r²SCAN and HSE06 each relaxed its ends and its elastic band, unless a member's note says otherwise. The other hybrids are single points on HSE06's path, and the other functionals on r²SCAN's. Each member has its own lowest route, so the partner atoms can differ, as well as what the series changes. A route has a start and an end. Each is this route's own local minimum, with the reactants or the products side by side, and their lowest form can lie well under it. A site alone was relaxed once from the clean stack's structure, with no search for lower forms. Against 10 measured activation energies of H₂'s reaction with dangling bonds and of the H's loss, with zero-point terms, HSE06 was 0.35 eV off on average (16% of their size). That missed our marks, but beat predicting no change between like cases. The others' mean misses were: HISS 0.36 eV (17%), r²SCAN 0.39 eV (18%). At the Si and Ge of a channel, its barriers counted from H₂ in the gas were on average 0.33 eV too low (21%), and its energies to free an H atom 0.48 eV too high (18%). Some of the measured barriers count from H₂ dissolved in the oxide, which could move that first error by 0.1 eV (6%) either way. Those are all in Si, SiGe, SiC or SiO₂, and no other material's, passivant's or step's energy was checked."], "members": [{"member": "HF", "note": "The step is Si–Si + HF → Si–F + H–Si. The two paths differ in whether Zn51–O103 changes, so some of the functionals' spread may come from that.", "HSE06": 1.44, "HISS": 1.55, "r²SCAN": 1.35, "r²SCAN+rVV10": 1.34, "RPBE": 1.38}, {"member": "H₂", "note": "The step is Si–Si + H₂ → Si–H + H–Si. The two paths differ in whether Zn51–O103 changes, so some of the functionals' spread may come from that.", "HSE06": 2.11, "HISS": 2.21, "r²SCAN": 2.06, "r²SCAN+rVV10": 2.06, "RPBE": 2.2}, {"member": "H₂O", "note": "The step is Si–Si + H₂O → Si–OH + H–Si. In HSE06 and r²SCAN an atom over 5 Å away moves by over 0.4 Å between the ends, so the energies may include a change in the stack itself. The two paths differ in whether Zn44–O89 and Zn51–O103 change, so some of the functionals' spread may come from that.", "HSE06": 1.19, "HISS": 1.25, "r²SCAN": 1.19, "r²SCAN+rVV10": 1.17, "RPBE": 1.28}, {"member": "an H atom", "note": "The step is Si–Si + a free H atom → Si• + H–Si, or a bridge of H. In r²SCAN the start reacted as it relaxed, so it was relaxed again with Si152–H246 held apart, at about a learned potential's distance. It is no minimum, and energies that count from it depend on that distance. In r²SCAN the program warned that the band's barrier is doubtful. In r²SCAN no point of the path is higher than its start, which stands for the top.", "HSE06": 0.03, "HISS": 0.05, "LC-ωPBE": 0.05, "r²SCAN": 0.0, "r²SCAN+rVV10": 0.0, "RPBE": 0.0}], "agreement": {"margin": 0.05, "all methods": {"on_each_member's_sign": {"agree": 3, "disagree": 0, "too_close_to_tell": 1}, "on_each_pair's_order": {"agree": 6, "disagree": 0}}, "HISS against HSE06": {"on_each_member's_sign": {"agree": 3, "disagree": 0, "too_close_to_tell": 1}, "on_each_pair's_order": {"agree": 6, "disagree": 0}, "mean_difference": 0.0725, "mean_absolute_difference_as_percent_of_the_mean_size": 6.1, "mean_absolute_difference_in_changes_between_members_as_percent_of_their_mean_size": 4.8}, "r²SCAN against HSE06": {"on_each_member's_sign": {"agree": 3, "disagree": 0, "too_close_to_tell": 1}, "on_each_pair's_order": {"agree": 6, "disagree": 0}, "mean_difference": -0.0425, "mean_absolute_difference_as_percent_of_the_mean_size": 3.6, "mean_absolute_difference_in_changes_between_members_as_percent_of_their_mean_size": 4.5}, "r²SCAN+rVV10 against HSE06": {"on_each_member's_sign": {"agree": 3, "disagree": 0, "too_close_to_tell": 1}, "on_each_pair's_order": {"agree": 6, "disagree": 0}, "mean_difference": -0.05, "mean_absolute_difference_as_percent_of_the_mean_size": 4.2, "mean_absolute_difference_in_changes_between_members_as_percent_of_their_mean_size": 4.0}, "RPBE against HSE06": {"on_each_member's_sign": {"agree": 3, "disagree": 0, "too_close_to_tell": 1}, "on_each_pair's_order": {"agree": 6, "disagree": 0}, "mean_difference": 0.0225, "mean_absolute_difference_as_percent_of_the_mean_size": 5.7, "mean_absolute_difference_in_changes_between_members_as_percent_of_their_mean_size": 8.8}}}, {"quantity": "the reverse barrier, in eV", "methods_and_checks": ["Plane-wave PAW DFT, with waves that fade out about a cutoff of 510 eV and end at 561, the one k-point (¼, ¼, ¼) and 0.01 eV of Gaussian smearing. A learned potential proposed each route, and r²SCAN and HSE06 each relaxed its ends and its elastic band, unless a member's note says otherwise. The other hybrids are single points on HSE06's path, and the other functionals on r²SCAN's. Each member has its own lowest route, so the partner atoms can differ, as well as what the series changes. A route has a start and an end. Each is this route's own local minimum, with the reactants or the products side by side, and their lowest form can lie well under it. A site alone was relaxed once from the clean stack's structure, with no search for lower forms. Against 10 measured activation energies of H₂'s reaction with dangling bonds and of the H's loss, with zero-point terms, HSE06 was 0.35 eV off on average (16% of their size). That missed our marks, but beat predicting no change between like cases. The others' mean misses were: HISS 0.36 eV (17%), r²SCAN 0.39 eV (18%). At the Si and Ge of a channel, its barriers counted from H₂ in the gas were on average 0.33 eV too low (21%), and its energies to free an H atom 0.48 eV too high (18%). Some of the measured barriers count from H₂ dissolved in the oxide, which could move that first error by 0.1 eV (6%) either way. Those are all in Si, SiGe, SiC or SiO₂, and no other material's, passivant's or step's energy was checked."], "members": [{"member": "HF", "note": "The step is Si–Si + HF → Si–F + H–Si. The two paths differ in whether Zn51–O103 changes, so some of the functionals' spread may come from that.", "HSE06": 2.85, "HISS": 3.22, "r²SCAN": 2.82, "r²SCAN+rVV10": 2.8, "RPBE": 2.26}, {"member": "H₂", "note": "The step is Si–Si + H₂ → Si–H + H–Si. The two paths differ in whether Zn51–O103 changes, so some of the functionals' spread may come from that.", "HSE06": 2.6, "HISS": 2.91, "r²SCAN": 2.52, "r²SCAN+rVV10": 2.51, "RPBE": 2.17}, {"member": "H₂O", "note": "The step is Si–Si + H₂O → Si–OH + H–Si. In HSE06 and r²SCAN an atom over 5 Å away moves by over 0.4 Å between the ends, so the energies may include a change in the stack itself. The two paths differ in whether Zn44–O89 and Zn51–O103 change, so some of the functionals' spread may come from that.", "HSE06": 2.16, "HISS": 2.43, "r²SCAN": 2.18, "r²SCAN+rVV10": 2.15, "RPBE": 1.74}, {"member": "an H atom", "note": "The step is Si–Si + a free H atom → Si• + H–Si, or a bridge of H. In r²SCAN the start reacted as it relaxed, so it was relaxed again with Si152–H246 held apart, at about a learned potential's distance. It is no minimum, and energies that count from it depend on that distance. In r²SCAN the program warned that the band's barrier is doubtful. In r²SCAN no point of the path is higher than its start, which stands for the top.", "HSE06": 1.35, "HISS": 1.47, "LC-ωPBE": 1.42, "r²SCAN": 1.38, "r²SCAN+rVV10": 1.36, "RPBE": 1.09}], "agreement": {"margin": 0.05, "all methods": {"on_each_member's_sign": {"agree": 4, "disagree": 0}, "on_each_pair's_order": {"agree": 6, "disagree": 0}}, "HISS against HSE06": {"on_each_member's_sign": {"agree": 4, "disagree": 0}, "on_each_pair's_order": {"agree": 6, "disagree": 0}, "mean_difference": 0.268, "mean_absolute_difference_as_percent_of_the_mean_size": 11.9, "mean_absolute_difference_in_changes_between_members_as_percent_of_their_mean_size": 16.0}, "r²SCAN against HSE06": {"on_each_member's_sign": {"agree": 4, "disagree": 0}, "on_each_pair's_order": {"agree": 6, "disagree": 0}, "mean_difference": -0.015, "mean_absolute_difference_as_percent_of_the_mean_size": 1.8, "mean_absolute_difference_in_changes_between_members_as_percent_of_their_mean_size": 7.7}, "r²SCAN+rVV10 against HSE06": {"on_each_member's_sign": {"agree": 4, "disagree": 0}, "on_each_pair's_order": {"agree": 6, "disagree": 0}, "mean_difference": -0.035, "mean_absolute_difference_as_percent_of_the_mean_size": 1.8, "mean_absolute_difference_in_changes_between_members_as_percent_of_their_mean_size": 6.9}, "RPBE against HSE06": {"on_each_member's_sign": {"agree": 4, "disagree": 0}, "on_each_pair's_order": {"agree": 6, "disagree": 0}, "mean_difference": -0.425, "mean_absolute_difference_as_percent_of_the_mean_size": 19.0, "mean_absolute_difference_in_changes_between_members_as_percent_of_their_mean_size": 20.2}}}, {"quantity": "the reaction energy, in eV", "methods_and_checks": ["Plane-wave PAW DFT, with waves that fade out about a cutoff of 510 eV and end at 561, the one k-point (¼, ¼, ¼) and 0.01 eV of Gaussian smearing. A learned potential proposed each route, and r²SCAN and HSE06 each relaxed its ends and its elastic band, unless a member's note says otherwise. The other hybrids are single points on HSE06's path, and the other functionals on r²SCAN's. Each member has its own lowest route, so the partner atoms can differ, as well as what the series changes. A route has a start and an end. Each is this route's own local minimum, with the reactants or the products side by side, and their lowest form can lie well under it. A site alone was relaxed once from the clean stack's structure, with no search for lower forms. Against 10 measured activation energies of H₂'s reaction with dangling bonds and of the H's loss, with zero-point terms, HSE06 was 0.35 eV off on average (16% of their size). That missed our marks, but beat predicting no change between like cases. The others' mean misses were: HISS 0.36 eV (17%), r²SCAN 0.39 eV (18%). At the Si and Ge of a channel, its barriers counted from H₂ in the gas were on average 0.33 eV too low (21%), and its energies to free an H atom 0.48 eV too high (18%). Some of the measured barriers count from H₂ dissolved in the oxide, which could move that first error by 0.1 eV (6%) either way. Those are all in Si, SiGe, SiC or SiO₂, and no other material's, passivant's or step's energy was checked."], "members": [{"member": "HF", "note": "The step is Si–Si + HF → Si–F + H–Si. The two paths differ in whether Zn51–O103 changes, so some of the functionals' spread may come from that.", "HSE06": -1.41, "HISS": -1.67, "r²SCAN": -1.47, "r²SCAN+rVV10": -1.46, "RPBE": -0.88}, {"member": "H₂", "note": "The step is Si–Si + H₂ → Si–H + H–Si. The two paths differ in whether Zn51–O103 changes, so some of the functionals' spread may come from that.", "HSE06": -0.49, "HISS": -0.7, "r²SCAN": -0.46, "r²SCAN+rVV10": -0.45, "RPBE": 0.03}, {"member": "H₂O", "note": "The step is Si–Si + H₂O → Si–OH + H–Si. In HSE06 and r²SCAN an atom over 5 Å away moves by over 0.4 Å between the ends, so the energies may include a change in the stack itself. The two paths differ in whether Zn44–O89 and Zn51–O103 change, so some of the functionals' spread may come from that.", "HSE06": -0.97, "HISS": -1.19, "r²SCAN": -1.0, "r²SCAN+rVV10": -0.98, "RPBE": -0.46}, {"member": "an H atom", "note": "The step is Si–Si + a free H atom → Si• + H–Si, or a bridge of H. In r²SCAN the start reacted as it relaxed, so it was relaxed again with Si152–H246 held apart, at about a learned potential's distance. It is no minimum, and energies that count from it depend on that distance. In r²SCAN the program warned that the band's barrier is doubtful. In r²SCAN no point of the path is higher than its start, which stands for the top.", "HSE06": -1.32, "HISS": -1.42, "LC-ωPBE": -1.37, "r²SCAN": -1.38, "r²SCAN+rVV10": -1.36, "RPBE": -1.09}], "agreement": {"margin": 0.05, "all methods": {"on_each_member's_sign": {"agree": 3, "disagree": 0, "too_close_to_tell": 1}, "on_each_pair's_order": {"agree": 5, "disagree": 1}}, "HISS against HSE06": {"on_each_member's_sign": {"agree": 4, "disagree": 0}, "on_each_pair's_order": {"agree": 6, "disagree": 0}, "mean_difference": -0.197, "mean_absolute_difference_as_percent_of_the_mean_size": 18.9, "mean_absolute_difference_in_changes_between_members_as_percent_of_their_mean_size": 15.8}, "r²SCAN against HSE06": {"on_each_member's_sign": {"agree": 4, "disagree": 0}, "on_each_pair's_order": {"agree": 6, "disagree": 0}, "mean_difference": -0.03, "mean_absolute_difference_as_percent_of_the_mean_size": 4.3, "mean_absolute_difference_in_changes_between_members_as_percent_of_their_mean_size": 9.6}, "r²SCAN+rVV10 against HSE06": {"on_each_member's_sign": {"agree": 4, "disagree": 0}, "on_each_pair's_order": {"agree": 6, "disagree": 0}, "mean_difference": -0.015, "mean_absolute_difference_as_percent_of_the_mean_size": 3.3, "mean_absolute_difference_in_changes_between_members_as_percent_of_their_mean_size": 9.6}, "RPBE against HSE06": {"on_each_member's_sign": {"agree": 3, "disagree": 0, "too_close_to_tell": 1}, "on_each_pair's_order": {"agree": 5, "disagree": 1}, "mean_difference": 0.448, "mean_absolute_difference_as_percent_of_the_mean_size": 42.7, "mean_absolute_difference_in_changes_between_members_as_percent_of_their_mean_size": 29.3}}}]}